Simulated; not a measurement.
{"formula": "PbFe2(P2O7)2", "space_group": "P-1", "property": "Bader charges", "method": {"name": "r²SCAN+U (U = 2.5 eV on Fe), with Bader's analysis of the density", "program": "our DFT code", "known_error": "In our tests on over 100 crystals, our DFT code's and VASP's mean charges of an element differed by 0.01 e in the median, and by about 0.3 e at most, in perchlorates, where our DFT code's match a calculation with all the electrons."}, "notes": ["Sites are numbered by element in the order of the structure's list, and are given only where an element's atoms differ by 0.05 e or more.", "A Bader charge is not an oxidation state: in a salt it's usually smaller, and in an alloy it also counts how the atoms share the space.", "Our own script averages the atoms' charges, and gives any maximum of the density on a bond between two like atoms of a non-metal or metalloid to those atoms.", "The values leave out spin–orbit coupling.", "The remaining notes are on the crystal's structure and ground state.", "In our tests on oxides, the gap in r²SCAN with a U missed measured ones by 0.5 eV on average, and was about as often too wide as too narrow.", "r²SCAN+U can choose the wrong magnetic order, or give one to a crystal that really has none."], "structure": {"cell": {"a": 4.819, "b": 7.146, "c": 7.888, "alpha": 89.71, "beta": 87.62, "gamma": 73.23}, "sites": [["Pb", "1a", 0, 0, 0], ["Fe", "1b", 0, 0, 0.5], ["Fe", "1e", 0.5, 0.5, 0], ["P", "2i", 0.0341, 0.3816, 0.2472], ["P", "2i", 0.3827, 0.2301, 0.7021], ["O", "2i", 0.0888, 0.198, 0.3501], ["O", "2i", 0.116, 0.6465, 0.9159], ["O", "2i", 0.1831, 0.0973, 0.7063], ["O", "2i", 0.191, 0.445, 0.6501], ["O", "2i", 0.3084, 0.4374, 0.2079], ["O", "2i", 0.3781, 0.8207, 0.4318], ["O", "2i", 0.4855, 0.2426, 0.8835]], "relaxed_in": "r²SCAN+U (U = 2.5 eV on Fe)", "starting_structure": "a measured one from the Crystallography Open Database"}, "values": {"mean_charges_e": {"Pb": 1.57, "Fe": 2.08, "P": 3.89, "O": -1.52}, "charges_of_unlike_sites_e": {"O1": -1.52, "O2": -1.51, "O3": -1.51, "O4": -1.6, "O5": -1.5, "O6": -1.5, "O7": -1.52}, "mean_basin_volumes_Å3": {"Pb": 22.8, "Fe": 7.4, "P": 2.8, "O": 15.1}}, "ground_state": {"method": "r²SCAN+U", "program": "our DFT code", "energy_above_hull_meV_per_atom": 0, "magnetic_order": "ferrimagnetic"}, "notes_on_the_results": {"notes": ["The remaining notes are on the crystal's structure and ground state.", "Its opposed Fe moments are equal, as in an antiferromagnet, and it counts as ferrimagnetic only because no symmetry relates their sites."]}, "run_times": {"this_property": ["Our DFT code, r²SCAN+U single point with Bader charges (21 atoms, 160 k-points, spin-polarised): 55 s on 16 vCPUs (AMD EPYC)."]}}